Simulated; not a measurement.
{"formula": "Zr4Co2In3Sn2", "space_group": "P2/m", "property": "orbital make-up of the electronic states", "method": {"name": "r²SCAN, with Löwdin's projections of the states", "program": "our DFT code", "known_error": "In our tests on 61 crystals, our DFT code and VASP agreed within 0.05 eV on a centre and 1 point on a share nine times in ten, but another choice of orbitals often changes a share by 10 to 60% of itself, and typically moves a centre by 0.1 eV, or by 0.3 for an early metal's d and 0.7 for a metal's p."}, "notes": ["Our DFT code projects the states on free atoms' orbitals, made orthogonal by Löwdin's method, and our own script averages over energy, so counts and shares are approximate.", "A shell's centre is the mean energy of the middle 80% of its filled states, over all its element's atoms, and its marks are the means around their 10% and 90% points. Its count includes its share of the bonds, so a formally empty shell has one too.", "Energies are from the Fermi level, and states are counted down to −12 eV, or −17 for Zr 4d, In 5s, In 5p, Sn 5s and Sn 5p. A shell may have gaps between its marks, so its centre is a mean and needn't be a level. Weight in a distant band can pull a mark far out, and the centre too.", "Densities of states are of both spins, and are converged to about 5%, except beside narrow peaks and in dips. Those at the Fermi level are averaged over about 0.1 eV, so beside a steep edge they take in its tail.", "The rest of the states lies in shells that aren't named, such as most elements' outer s, or in no orbital, as between the atoms. Most metals' empty p shells aren't projected on, so their neighbours' counts and shares take in part of that weight.", "These states are calculated without spin–orbit coupling, which would split In 5p and Sn 5p.", "The remaining notes are on the crystal's structure and ground state.", "r²SCAN puts the magnetic metals Cr, Fe and Co too low in energy beside many of their compounds, so one that has been made can seem unstable, most of all where that element is among its competing phases.", "r²SCAN can give a metal moments that are too large, or that the real one lacks, and can choose the wrong order."], "values": {"filled_shells": {"Zr 4d": {"electrons_per_atom": 3.2, "centre_eV": -2.25, "lower_mark_eV": -5.2, "upper_mark_eV": -0.6}, "Co 3d": {"electrons_per_atom": 7.8, "centre_eV": -2.34, "lower_mark_eV": -3.7, "upper_mark_eV": -1.1}, "In 5s": {"electrons_per_atom": 1.1, "centre_eV": -6.03, "lower_mark_eV": -8.6, "upper_mark_eV": -2.4}, "In 5p": {"electrons_per_atom": 2.2, "centre_eV": -3.12, "lower_mark_eV": -7.4, "upper_mark_eV": -0.8}, "Sn 5s": {"electrons_per_atom": 1.3, "centre_eV": -8.06, "lower_mark_eV": -9.9, "upper_mark_eV": -3.4}, "Sn 5p": {"electrons_per_atom": 2.8, "centre_eV": -3.36, "lower_mark_eV": -6.7, "upper_mark_eV": -1.1}}, "states_at_the_fermi_level_per_eV_per_atom": 0.45, "mean_states_per_eV_per_atom_in_ranges_from_the_fermi_level": {"−1.5 to 0 eV": 0.67, "−0.3 to 0 eV": 0.34, "0 to 0.3 eV": 0.51, "0 to 1.5 eV": 0.69}, "shares_at_the_fermi_level_percent": {"Zr 4d": 50, "Co 3d": 16, "In 5p": 13, "Sn 5p": 9, "In 5s": 3, "Sn 5s": 2, "the rest": 5}, "states_at_the_fermi_level_per_eV_per_atom_of_its_element": {"Zr 4d": 0.62, "Co 3d": 0.41, "In 5s": 0.056, "In 5p": 0.22, "Sn 5s": 0.06, "Sn 5p": 0.22}}, "structure": {"cell": {"a": 7.531, "b": 3.284, "c": 9.081, "beta": 93.29}, "sites": [["Zr", "2m", 0.2921, 0, 0.5584], ["Zr", "2m", 0.3162, 0, 0.145], ["Co", "2n", 0.4309, 0.5, 0.3651], ["In", "1b", 0, 0.5, 0], ["In", "2n", 0.0502, 0.5, 0.3306], ["Sn", "2n", 0.3409, 0.5, 0.8507]], "relaxed_in": "r²SCAN", "starting_structure": "a calculated one, made by putting other elements into a structure from the Materials Project or the Crystallography Open Database and relaxing it with the learned potential PET-OMat"}, "ground_state": {"method": "r²SCAN", "program": "our DFT code", "energy_above_hull_meV_per_atom": 55, "magnetic_order": "antiferromagnetic"}, "notes_on_the_results": {"notes": ["Within 1.5 eV of the Fermi level the density of states, per eV and atom and averaged over about 0.1 eV, is highest (1.14) at the upper end of that range. Within 1.5 eV of the Fermi level it is lowest (0.31) at −0.20 eV."]}, "run_times": {"this_property": ["Our DFT code, r²SCAN single point with density of states (11 atoms, 220 k-points, 1,440-point k-mesh for the density of states, spin-polarised): 3.9 min on 16 vCPUs (AMD EPYC)."]}}